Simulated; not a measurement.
{"formula": "Al2CS", "space_group": "I-42d", "property": "surface energy and band edges", "of": {"face": "(1 1 0)", "termination": "Al, with CS at 0.26 Å beneath it as cut"}, "method": {"name": "r²SCAN on a slab, with HSE06 for the band edges that are marked so", "program": "dft", "known_error": "In our tests on ten faces, ionisation energies were on average 0.4 eV off in HSE06 and 0.8 in r²SCAN, and up to 1.1 and 1.7 too low (MgO), and seven faces' affinities 0.3 and 0.4 eV off on average, and up to 0.9 and 1.2; the surface energy is untested."}, "notes": ["The band edges are the crystal's own, and leave out the face's states in the gap.", "The cut breaks 5.8 Al–C (1.95 Å) and 5.8 Al–S (2.38 Å) bonds per nm², for the two new faces together.", "The slab is bare and stoichiometric. A learned potential (PET-OMat) chose its cut and starting positions, from which r²SCAN relaxed it, with its middle held. A reconstruction may have been missed.", "The remaining notes are on the crystal's structure and ground state.", "The gap in r²SCAN is typically 20 to 30% too narrow, by our tests."], "structure": {"cell": {"a": 5.015, "c": 9.68}, "sites": [["Al", "8d", 0.1762, 0.25, 0.125], ["C", "4a", 0, 0, 0], ["S", "4b", 0, 0, 0.5]], "relaxed_in": "r²SCAN", "starting_structure": "a calculated one from the Open Quantum Materials Database", "slab": {"atoms": 40, "thickness_A": 17.7, "surface_cell": {"a": 6.0, "b": 6.0, "gamma": 107.5}}}, "values": {"surface_energy_J_per_m2": 1.63, "ionisation_energy_eV": 5.95, "electron_affinity_eV": 3.88, "ionisation_energy_hse06_eV": 6.32, "electron_affinity_hse06_eV": 3.8, "gap_at_face_eV": 1.42, "filled_surface_states_above_valence_top_eV": 0.65, "tensile_surface_stress_averaged_over_directions_N_per_m": 0.0, "outer_atoms_move_out_from_slab_middle_A": {"Al": -0.4}}, "ground_state": {"method": "r²SCAN", "program": "dft", "energy_above_hull_meV_per_atom": 0, "magnetic_order": "none"}, "run_times": {"this_property": ["The learned potential PET-OMat, first guess at the structure, which DFT may not use (8 atoms): 7 s on 4 vCPUs (Intel Xeon).", "The learned potential PET-OMat, screening and relaxations of candidate slabs, 4 runs (at most 128 atoms): from 43 s (1 face) to 4.4 min (13 faces) on 16 vCPUs (Intel Xeon), summing to 6.7 min.", "r²SCAN relaxation in a fixed cell (24 atoms, 9 k-points, cell with vacuum, 5 steps): 41 s on 4 vCPUs (Intel Xeon Platinum 8175M).", "r²SCAN relaxation in a fixed cell, 6 runs (cell with vacuum): from 16 s (40 atoms, 9 k-points, 5 steps) to 1.7 min (80 atoms, 24 k-points, 6 steps) on 16 vCPUs (AMD EPYC), summing to 4.2 min.", "r²SCAN single point, 9 runs: from 5 s (8 atoms, 96 k-points) to 78 s (8 atoms, 1,656 k-points) on 4 vCPUs, summing to 3.6 min.", "r²SCAN single point, 14 runs: from 15 s (48 atoms, 8 k-points, cell with vacuum) to 2.5 min (80 atoms, 54 k-points, cell with vacuum) on 16 vCPUs (AMD EPYC), summing to 13 min.", "r²SCAN single point with band energies, 2 runs (cell with vacuum): 31 s (40 atoms, 16 k-points, bands at 20 k-points) and 63 s (80 atoms, 18 k-points, bands at 18 k-points) on 16 vCPUs (AMD EPYC).", "r²SCAN single point with band energies (8 atoms, 75 k-points, bands at 1 k-point): 5 s on 4 vCPUs (AMD EPYC).", "HSE06 single point with band energies (8 atoms, 75 k-points, bands at 2 k-points): 12 s on 16 vCPUs (AMD EPYC).", "HSE06 single point, 3 runs (cell with vacuum): from 40 s (24 atoms, 4 k-points) to 18 min (48 atoms, 12 k-points) on 16 vCPUs (AMD EPYC), summing to 30 min.", "Together these used 15 vCPU-hours.", "These runs were for 5 cuts of its faces together."]}}